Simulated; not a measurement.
{"formula": "TaNbRhIr", "space_group": "I-4m2", "property": "Mössbauer parameters", "of": {"nucleus": "193Ir"}, "method": {"name": "r²SCAN", "program": "dft", "known_error": "These runs use's own PAW data, which differ from the ground state's."}, "notes": ["Spin–orbit coupling is left out, which can move the gradients at and beside Ta and Ir. In our tests it moved some heavy elements' by next to nothing, and Bi's in Bi₂Se₃ by over half."], "structure": {"cell": {"a": 4.049, "c": 7.672}, "sites": [["Ta", "2a", 0, 0, 0], ["Nb", "2b", 0, 0, 0.5], ["Rh", "2c", 0, 0.5, 0.25], ["Ir", "2d", 0, 0.5, 0.75]], "relaxed_in": "r²SCAN", "starting_structure": "a calculated one from the Alexandria database"}, "values": {"sites": {"Ir": {"isomer_shift_mm_per_s": 1.31, "quadrupole_splitting_mm_per_s": 0.13, "Vzz_1e21_V_per_m2": 0.86, "asymmetry": 0, "Vzz_axis": "along c"}}}, "ground_state": {"method": "r²SCAN", "program": "dft", "energy_above_hull_meV_per_atom": 39, "magnetic_order": "none"}, "notes_on_the_results": {"notes": ["The parameters are for atoms at rest. Velocities are for the γ ray of 73 keV. The splitting has the sign of eQVzz, for the ground level's tabulated quadrupole moment Q of +751 mb (Stone, IAEA, INDC(NDS)-0833, 2021).", "At Ir, a coarser mesh of k-points changes the quadrupole splitting by 0.01 mm/s.", "By Löwdin's projections in the DFT code, Ir's d orbitals hold 7.89 electrons, and dxy + dx²−y² − (dxz + dyz)/2 − dz² is +0.05, with z along the axis of Vzz. These counts move charge from anions to cations, so they compare only between sites with like neighbours, and to about 0.03 electron. A positive imbalance makes Vzz more positive, but uneven p orbitals, which aren't counted, often outweigh it.", "The isomer shift is against Ir metal, from the density at the nucleus by a straight line that is fitted to the measured shifts of 7 sites. So few sites make the known error itself unsure, and five of them are complex ions, which we calculated in salts of our own choice."]}, "run_times": {"this_property": ["r²SCAN single point with electric field gradients (4 atoms, 16,000 k-points): 2.1 min on 4 vCPUs (Intel Xeon).", "r²SCAN single point with electric field gradients on a coarser k-mesh as a check (4 atoms, 6,400 k-points): 62 s on 4 vCPUs (Intel Xeon).", "r²SCAN single point (4 atoms, 3,456 k-points): 38 s on 4 vCPUs (Intel Xeon).", "Together these used 15 vCPU-minutes."]}}